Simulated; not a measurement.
{"material": "amorphous La₀.₉Lu₀.₁O₁.₅ on GaN", "family": "amorphous insulators on GaN and silicon carbide", "design": {"channel": "GaN", "host": "La", "guest": "Lu", "share": 0.1, "nitrogen": 0}, "what": "one periodic stack of amorphous La₀.₉Lu₀.₁O₁.₅ and GaN(0001), with two interfaces", "formula": "Ga120La36Lu4H18N120O69", "method": "Quenched from the melt with the learned potential PET-MAD, and partly relaxed in r²SCAN with the channel's inner planes held. The barriers use this stack's line-up, HSE06 edges for the channel, and dielectric-dependent PBE0 edges for the vibrating glass. The channel is two mirrored halves, whose backs are capped with hydrogen and face each other across a gap.", "check_against_measurements": {"summary": "Barriers for holes were compared with 18 photoemission values from three groups, mostly of simple oxides on GaN. A change of insulator within one group's values was 0.63 eV off, against 1.03 eV for predicting no change, but among the metal oxides alone it was hardly better than predicting no change. Barriers for electrons failed the same check (1.6 eV off, no better than no change), and oxynitrides, the interface's own dipole and the other properties are unchecked.", "properties": {"barrier for holes": {"bar": "missed, with an error in a change of 0.63 eV, where 0.5 was allowed and predicting no change gives 1.03", "least_change_taken_as_resolved": "0.65 eV"}}, "failed": {"barrier for electrons": "an error in a change of 1.63 eV, against a bar of 0.50 and 1.60 for predicting no change"}}, "known_limit": "Against 12 measured cases on GaN and SiC, ten of this method's conduction edges were within about 0.8 eV, as often high as low. MgO's was about 3 eV too low, and that of an oxide of Al and Ti 1.5 eV too high. So a change in the barrier for electrons between insulators was no better than predicting none.", "caveats": ["By our own rule, a cell is partly crystallised if its cations' strongest Bragg peak is over half a perfect crystal's. Glassy ones have 0.15 to 0.4 of it, and some lie between.", "The hybrid's gaps of these glasses can miss those of real films by about 2 eV either way. Silica's is 9.9 eV against a measured 8.9 (Afanas'ev and Stesmans, 2000), and MgO's barriers on GaN are 2.3 eV for holes and 0.1 for electrons, against a measured 1.2 and 2.8 (Supardan and colleagues, 2019)."], "against_photoemission": "This very pair wasn't compared. In the check's La₂O₃ on GaN, the barrier for holes is 0.97 eV below one group's measured value. This design may miss by another amount.", "quench_ps": 13.8, "partly_crystallised": false, "strongest_bragg_peak_of_the_cations": 0.34, "barriers_ev": {"electrons": 1.561, "holes": 0.283}, "r2scan_gap_at_one_k_point_ev": 2.067, "largest_force_left_ev_angstrom": 0.11, "structure_from_learned_potential": {"lattice_angstrom": [[9.567, 5.524, 0.0], [-9.567, 5.524, 0.0], [0.0, 0.0, 48.598]], "sites_fractional": [["Ga", 0.0043, 0.5006, 0.5772], ["Ga", 0.1634, 0.8312, 0.5701], ["Ga", 0.0021, 0.0038, 0.5796], ["Ga", 0.1638, 0.3312, 0.5792], ["Ga", 0.334, 0.6668, 0.5775], ["Ga", 0.3353, 0.17, 0.5689], ["Ga", 0.4969, 0.5094, 0.5778], ["Ga", 0.6823, 0.8404, 0.5775], ["Ga", 0.5016, 0.9929, 0.5773], ["Ga", 0.6631, 0.333, 0.5783], ["Ga", 0.826, 0.6536, 0.5781], ["Ga", 0.8292, 0.1748, 0.577], ["N", 0.1691, 0.669, 0.5629], ["N", 0.3335, 0.9994, 0.5643], ["N", 0.1664, 0.1663, 0.564], ["N", 0.3264, 0.4969, 0.564], ["N", 0.5065, 0.8298, 0.5642], ["N", 0.4999, 0.34, 0.5641], ["N", 0.6698, 0.6679, 0.5639], ["N", 0.8421, 0.0114, 0.5643], ["N", 0.6582, 0.1657, 0.5636], ["N", 0.8331, 0.4939, 0.564], ["N", 0.9944, 0.8304, 0.5657], ["N", 0.0017, 0.334, 0.564], ["Ga", 0.167, 0.6645, 0.5227], ["Ga", 0.3352, 0.9996, 0.5222], ["Ga", 0.1638, 0.1671, 0.5233], ["Ga", 0.332, 0.499, 0.5242], ["Ga", 0.5012, 0.8321, 0.5241], ["Ga", 0.5032, 0.3373, 0.5231], ["Ga", 0.667, 0.6672, 0.524], ["Ga", 0.834, 0.0018, 0.5242], ["Ga", 0.6663, 0.167, 0.5238], ["Ga", 0.8336, 0.4991, 0.524], ["Ga", 0.9965, 0.8329, 0.5237], ["Ga", 0.0003, 0.3331, 0.5241], ["N", 0.0, 0.5, 0.5107], ["N", 0.1667, 0.8333, 0.5107], ["N", 0.0, 0.0, 0.5107], ["N", 0.1667, 0.3333, 0.5107], ["N", 0.3333, 0.6667, 0.5107], ["N", 0.3333, 0.1667, 0.5107], ["N", 0.5, 0.5, 0.5107], ["N", 0.6667, 0.8333, 0.5107], ["N", 0.5, 0.0, 0.5107], ["N", 0.6667, 0.3333, 0.5107], ["N", 0.8333, 0.6667, 0.5107], ["N", 0.8333, 0.1667, 0.5107], ["Ga", 0.0, 0.5, 0.4705], ["Ga", 0.1667, 0.8333, 0.4705], ["Ga", 0.0, 0.0, 0.4705], ["Ga", 0.1667, 0.3333, 0.4705], ["Ga", 0.3333, 0.6667, 0.4705], ["Ga", 0.3333, 0.1667, 0.4705], ["Ga", 0.5, 0.5, 0.4705], ["Ga", 0.6667, 0.8333, 0.4705], ["Ga", 0.5, 0.0, 0.4705], ["Ga", 0.6667, 0.3333, 0.4705], ["Ga", 0.8333, 0.6667, 0.4705], ["Ga", 0.8333, 0.1667, 0.4705], ["N", 0.1667, 0.6667, 0.4573], ["N", 0.3333, 1.0, 0.4573], ["N", 0.1667, 0.1667, 0.4573], ["N", 0.3333, 0.5, 0.4573], ["N", 0.5, 0.8333, 0.4573], ["N", 0.5, 0.3333, 0.4573], ["N", 0.6667, 0.6667, 0.4573], ["N", 0.8333, 1.0, 0.4573], ["N", 0.6667, 0.1667, 0.4573], ["N", 0.8333, 0.5, 0.4573], ["N", 0.0, 0.8333, 0.4573], ["N", 1.0, 0.3333, 0.4573], ["Ga", 0.1667, 0.6667, 0.417], ["Ga", 0.3333, 1.0, 0.417], ["Ga", 0.1667, 0.1667, 0.417], ["Ga", 0.3333, 0.5, 0.417], ["Ga", 0.5, 0.8333, 0.417], ["Ga", 0.5, 0.3333, 0.417], ["Ga", 0.6667, 0.6667, 0.417], ["Ga", 0.8333, 1.0, 0.417], ["Ga", 0.6667, 0.1667, 0.417], ["Ga", 0.8333, 0.5, 0.417], ["Ga", 0.0, 0.8333, 0.417], ["Ga", 1.0, 0.3333, 0.417], ["N", 0.0, 0.5, 0.4038], ["N", 0.1667, 0.8333, 0.4038], ["N", 0.0, 0.0, 0.4038], ["N", 0.1667, 0.3333, 0.4038], ["N", 0.3333, 0.6667, 0.4038], ["N", 0.3333, 0.1667, 0.4038], ["N", 0.5, 0.5, 0.4038], ["N", 0.6667, 0.8333, 0.4038], ["N", 0.5, 0.0, 0.4038], ["N", 0.6667, 0.3333, 0.4038], ["N", 0.8333, 0.6667, 0.4038], ["N", 0.8333, 0.1667, 0.4038], ["Ga", 0.0, 0.5, 0.3636], ["Ga", 0.1667, 0.8333, 0.3636], ["Ga", 0.0, 0.0, 0.3636], ["Ga", 0.1667, 0.3333, 0.3636], ["Ga", 0.3333, 0.6667, 0.3636], ["Ga", 0.3333, 0.1667, 0.3636], ["Ga", 0.5, 0.5, 0.3636], ["Ga", 0.6667, 0.8333, 0.3636], ["Ga", 0.5, 0.0, 0.3636], ["Ga", 0.6667, 0.3333, 0.3636], ["Ga", 0.8333, 0.6667, 0.3636], ["Ga", 0.8333, 0.1667, 0.3636], ["N", 0.1667, 0.6667, 0.3504], ["N", 0.3333, 1.0, 0.3504], ["N", 0.1667, 0.1667, 0.3504], ["N", 0.3333, 0.5, 0.3504], ["N", 0.5, 0.8333, 0.3504], ["N", 0.5, 0.3333, 0.3504], ["N", 0.6667, 0.6667, 0.3504], ["N", 0.8333, 1.0, 0.3504], ["N", 0.6667, 0.1667, 0.3504], ["N", 0.8333, 0.5, 0.3504], ["N", 0.0, 0.8333, 0.3504], ["N", 1.0, 0.3333, 0.3504], ["H", 0.3333, 1.0, 0.3294], ["H", 0.1667, 0.1667, 0.3294], ["H", 0.3333, 0.5, 0.3294], ["H", 0.5, 0.8333, 0.3294], ["H", 0.6667, 0.6667, 0.3294], ["H", 0.6667, 0.1667, 0.3294], ["H", 0.8333, 0.5, 0.3294], ["H", 0.0, 0.8333, 0.3294], ["H", 1.0, 0.3333, 0.3294], ["Ga", 0.9959, 0.4908, 0.9947], ["Ga", 0.1658, 0.8273, 0.0106], ["Ga", 0.002, 0.0009, 0.0098], ["Ga", 0.1775, 0.3336, 0.9996], ["Ga", 0.3349, 0.6664, 0.9981], ["Ga", 0.3292, 0.1536, 0.0001], ["Ga", 0.5016, 0.4931, 0.9981], ["Ga", 0.6669, 0.8234, 0.9977], ["Ga", 0.5104, 0.997, 0.0019], ["Ga", 0.662, 0.324, 0.9986], ["Ga", 0.831, 0.6593, 0.0014], ["Ga", 0.8355, 0.1622, 0.998], ["N", 0.1619, 0.6572, 0.0123], ["N", 0.3373, 0.9925, 0.0148], ["N", 0.1702, 0.1651, 0.0148], ["N", 0.3389, 0.5024, 0.0124], ["N", 0.5043, 0.8274, 0.0131], ["N", 0.4946, 0.3231, 0.0125], ["N", 0.6655, 0.6601, 0.0135], ["N", 0.8307, 0.9936, 0.0129], ["N", 0.6734, 0.1657, 0.0135], ["N", 0.8331, 0.4916, 0.0121], ["N", 0.9996, 0.8311, 0.0148], ["N", 0.0048, 0.3298, 0.0111], ["Ga", 0.1659, 0.6606, 0.0539], ["Ga", 0.3369, 0.0024, 0.0551], ["Ga", 0.17, 0.1698, 0.055], ["Ga", 0.3352, 0.5008, 0.0527], ["Ga", 0.5005, 0.8318, 0.0531], ["Ga", 0.5005, 0.3334, 0.0528], ["Ga", 0.6653, 0.6657, 0.0532], ["Ga", 0.8291, 0.9993, 0.054], ["Ga", 0.6684, 0.1679, 0.0534], ["Ga", 0.8336, 0.4975, 0.0525], ["Ga", 0.9975, 0.8311, 0.0561], ["Ga", 0.0005, 0.333, 0.052], ["N", 0.0, 0.5, 0.0666], ["N", 0.1667, 0.8333, 0.0666], ["N", 0.0, 0.0, 0.0666], ["N", 0.1667, 0.3333, 0.0666], ["N", 0.3333, 0.6667, 0.0666], ["N", 0.3333, 0.1667, 0.0666], ["N", 0.5, 0.5, 0.0666], ["N", 0.6667, 0.8333, 0.0666], ["N", 0.5, 0.0, 0.0666], ["N", 0.6667, 0.3333, 0.0666], ["N", 0.8333, 0.6667, 0.0666], ["N", 0.8333, 0.1667, 0.0666], ["Ga", 0.0, 0.5, 0.1069], ["Ga", 0.1667, 0.8333, 0.1069], ["Ga", 0.0, 0.0, 0.1069], ["Ga", 0.1667, 0.3333, 0.1069], ["Ga", 0.3333, 0.6667, 0.1069], ["Ga", 0.3333, 0.1667, 0.1069], ["Ga", 0.5, 0.5, 0.1069], ["Ga", 0.6667, 0.8333, 0.1069], ["Ga", 0.5, 0.0, 0.1069], ["Ga", 0.6667, 0.3333, 0.1069], ["Ga", 0.8333, 0.6667, 0.1069], ["Ga", 0.8333, 0.1667, 0.1069], ["N", 0.1667, 0.6667, 0.1201], ["N", 0.3333, 1.0, 0.1201], ["N", 0.1667, 0.1667, 0.1201], ["N", 0.3333, 0.5, 0.1201], ["N", 0.5, 0.8333, 0.1201], ["N", 0.5, 0.3333, 0.1201], ["N", 0.6667, 0.6667, 0.1201], ["N", 0.8333, 1.0, 0.1201], ["N", 0.6667, 0.1667, 0.1201], ["N", 0.8333, 0.5, 0.1201], ["N", 0.0, 0.8333, 0.1201], ["N", 1.0, 0.3333, 0.1201], ["Ga", 0.1667, 0.6667, 0.1603], ["Ga", 0.3333, 1.0, 0.1603], ["Ga", 0.1667, 0.1667, 0.1603], ["Ga", 0.3333, 0.5, 0.1603], ["Ga", 0.5, 0.8333, 0.1603], ["Ga", 0.5, 0.3333, 0.1603], ["Ga", 0.6667, 0.6667, 0.1603], ["Ga", 0.8333, 1.0, 0.1603], ["Ga", 0.6667, 0.1667, 0.1603], ["Ga", 0.8333, 0.5, 0.1603], ["Ga", 0.0, 0.8333, 0.1603], ["Ga", 1.0, 0.3333, 0.1603], ["N", 0.0, 0.5, 0.1735], ["N", 0.1667, 0.8333, 0.1735], ["N", 0.0, 0.0, 0.1735], ["N", 0.1667, 0.3333, 0.1735], ["N", 0.3333, 0.6667, 0.1735], ["N", 0.3333, 0.1667, 0.1735], ["N", 0.5, 0.5, 0.1735], ["N", 0.6667, 0.8333, 0.1735], ["N", 0.5, 0.0, 0.1735], ["N", 0.6667, 0.3333, 0.1735], ["N", 0.8333, 0.6667, 0.1735], ["N", 0.8333, 0.1667, 0.1735], ["Ga", 0.0, 0.5, 0.2138], ["Ga", 0.1667, 0.8333, 0.2138], ["Ga", 0.0, 0.0, 0.2138], ["Ga", 0.1667, 0.3333, 0.2138], ["Ga", 0.3333, 0.6667, 0.2138], ["Ga", 0.3333, 0.1667, 0.2138], ["Ga", 0.5, 0.5, 0.2138], ["Ga", 0.6667, 0.8333, 0.2138], ["Ga", 0.5, 0.0, 0.2138], ["Ga", 0.6667, 0.3333, 0.2138], ["Ga", 0.8333, 0.6667, 0.2138], ["Ga", 0.8333, 0.1667, 0.2138], ["N", 0.1667, 0.6667, 0.2269], ["N", 0.3333, 1.0, 0.2269], ["N", 0.1667, 0.1667, 0.2269], ["N", 0.3333, 0.5, 0.2269], ["N", 0.5, 0.8333, 0.2269], ["N", 0.5, 0.3333, 0.2269], ["N", 0.6667, 0.6667, 0.2269], ["N", 0.8333, 1.0, 0.2269], ["N", 0.6667, 0.1667, 0.2269], ["N", 0.8333, 0.5, 0.2269], ["N", 0.0, 0.8333, 0.2269], ["N", 1.0, 0.3333, 0.2269], ["H", 0.3333, 1.0, 0.2479], ["H", 0.1667, 0.1667, 0.2479], ["H", 0.3333, 0.5, 0.2479], ["H", 0.5, 0.8333, 0.2479], ["H", 0.6667, 0.6667, 0.2479], ["H", 0.6667, 0.1667, 0.2479], ["H", 0.8333, 0.5, 0.2479], ["H", 0.0, 0.8333, 0.2479], ["H", 1.0, 0.3333, 0.2479], ["La", 0.9001, 0.1269, 0.6436], ["O", 0.8393, 0.1442, 0.9604], ["O", 0.6439, 0.31, 0.9608], ["O", 0.3696, 0.6733, 0.6747], ["O", 0.8869, 0.878, 0.8909], ["O", 0.8563, 0.6804, 0.9648], ["O", 0.6342, 0.3384, 0.6157], ["La", 0.8135, 0.5814, 0.7062], ["La", 0.1912, 0.4926, 0.6444], ["La", 0.3564, 0.0116, 0.7553], ["La", 0.1136, 0.6333, 0.7516], ["O", 0.9087, 0.2094, 0.8882], ["Lu", 0.8653, 0.4633, 0.6404], ["O", 0.9984, 0.4772, 0.9569], ["O", 0.6845, 0.3909, 0.6707], ["O", 0.5832, 0.4886, 0.7228], ["O", 0.8117, 0.6142, 0.6155], ["Lu", 0.7139, 0.503, 0.9386], ["O", 0.9023, 0.2342, 0.7687], ["La", 0.4313, 0.581, 0.7125], ["Lu", 0.7875, 0.6343, 0.8032], ["O", 0.5589, 0.8817, 0.91], ["O", 0.9491, 0.3511, 0.6635], ["O", 0.3224, 0.6681, 0.6146], ["La", 0.9762, 0.3055, 0.712], ["O", 0.8966, 0.4534, 0.7288], ["O", 0.193, 0.4745, 0.9035], ["La", 0.8013, 0.9853, 0.8649], ["O", 0.6785, 0.6779, 0.666], ["O", 0.5917, 0.5412, 0.9083], ["O", 0.95, 0.5489, 0.8628], ["O", 0.047, 0.0835, 0.8448], ["O", 0.4008, 0.3764, 0.6682], ["O", 0.8899, 0.6708, 0.9147], ["O", 0.3757, 0.0714, 0.6669], ["O", 0.3043, 0.008, 0.8474], ["O", 0.3535, 0.1367, 0.7955], ["La", 0.041, 0.2894, 0.9359], ["La", 0.4813, 0.2716, 0.7035], ["La", 0.5324, 0.7807, 0.6389], ["O", 0.6703, 0.008, 0.6646], ["O", 0.1899, 0.476, 0.7272], ["La", 0.4385, 0.2807, 0.8365], ["O", 0.0135, 0.3636, 0.8321], ["La", 0.1495, 0.9983, 0.882], ["O", 0.9704, 0.6483, 0.6655], ["O", 0.628, 0.5125, 0.8311], ["O", 0.7526, 0.3701, 0.905], ["O", 0.6439, 0.2515, 0.8179], ["La", 0.7987, 0.3076, 0.8586], ["La", 0.2997, 0.8951, 0.9474], ["O", 0.4913, 0.5454, 0.6141], ["La", 0.0263, 0.5701, 0.9096], ["La", 0.4859, 0.6629, 0.9327], ["O", 0.3271, 0.8397, 0.7234], ["La", 0.1528, 0.3217, 0.8673], ["O", 0.8976, 0.5418, 0.7852], ["O", 0.6242, 0.0465, 0.855], ["O", 0.2798, 0.0851, 0.965], ["O", 0.6842, 0.8134, 0.96], ["La", 0.1977, 0.8332, 0.6849], ["O", 0.332, 0.6946, 0.961], ["O", 0.6382, 0.754, 0.8562], ["La", 0.6601, 0.1464, 0.9307], ["O", 0.311, 0.3969, 0.8266], ["La", 0.8951, 0.8705, 0.9379], ["O", 0.6842, 0.7457, 0.7921], ["La", 0.0999, 0.6329, 0.824], ["O", 0.0285, 0.7793, 0.7216], ["O", 0.8069, 0.2072, 0.6135], ["O", 0.0772, 0.1972, 0.6798], ["Lu", 0.5855, 0.485, 0.6437], ["O", 0.5893, 0.788, 0.7318], ["La", 0.4125, 0.8869, 0.8795], ["O", 0.4879, 0.966, 0.6142], ["O", 0.0335, 0.5182, 0.614], ["O", 0.0754, 0.9459, 0.6732], ["O", 0.1487, 0.3032, 0.617], ["O", 0.2178, 0.3236, 0.9631], ["La", 0.5918, 0.9676, 0.711], ["O", 0.5822, 0.1669, 0.7297], ["La", 0.7608, 0.6367, 0.8742], ["La", 0.7612, 0.9531, 0.7672], ["O", 0.0379, 0.0128, 0.6168], ["O", 0.8373, 0.054, 0.7212], ["O", 0.3148, 0.246, 0.879], ["O", 0.5202, 0.4894, 0.9605], ["O", 0.2012, 0.8285, 0.7859], ["La", 0.8916, 0.8037, 0.6432], ["O", 0.0036, 0.0123, 0.77], ["O", 0.1099, 0.1066, 0.9204], ["O", 0.1822, 0.5441, 0.7878], ["O", 0.4195, 0.073, 0.9145], ["O", 0.7402, 0.8709, 0.6142], ["La", 0.7427, 0.2975, 0.7713], ["O", 0.2694, 0.1059, 0.7237], ["O", 0.5132, 0.0036, 0.9646], ["O", 0.197, 0.805, 0.9033], ["La", 0.4876, 0.6439, 0.8229], ["La", 0.3582, 0.2577, 0.9316], ["La", 0.4766, 0.0025, 0.8167], ["O", 0.9528, 0.7614, 0.828], ["La", 0.5831, 0.1432, 0.6433], ["O", 0.5841, 0.0157, 0.7752], ["La", 0.035, 0.0071, 0.7196], ["La", 0.2218, 0.1608, 0.651], ["O", 0.3545, 0.7542, 0.8365], ["La", 0.1066, 0.3207, 0.7942], ["La", 0.113, 0.9753, 0.8081]]}, "structure_after_r2scan": {"lattice_angstrom": [[9.567, 5.524, 0.0], [-9.567, 5.524, 0.0], [0.0, 0.0, 48.598]], "sites_fractional": [["Ga", 0.0014, 0.4994, 0.5785], ["Ga", 0.1635, 0.8317, 0.5709], ["Ga", 0.0021, 0.0052, 0.5785], ["Ga", 0.1632, 0.3333, 0.5793], ["Ga", 0.3319, 0.6653, 0.5789], ["Ga", 0.3338, 0.1708, 0.5693], ["Ga", 0.4971, 0.5122, 0.5771], ["Ga", 0.6788, 0.8395, 0.5783], ["Ga", 0.5001, 0.9936, 0.5778], ["Ga", 0.6632, 0.3342, 0.5784], ["Ga", 0.8257, 0.6546, 0.5777], ["Ga", 0.8281, 0.1716, 0.5785], ["N", 0.1672, 0.668, 0.5636], ["N", 0.3326, 0.0005, 0.5639], ["N", 0.1663, 0.169, 0.5635], ["N", 0.3253, 0.4982, 0.5638], ["N", 0.5036, 0.8295, 0.5647], ["N", 0.4992, 0.3409, 0.5641], ["N", 0.6707, 0.6704, 0.5634], ["N", 0.8395, 0.0095, 0.5642], ["N", 0.6585, 0.1659, 0.5641], ["N", 0.8327, 0.4945, 0.5639], ["N", 0.9947, 0.8306, 0.5651], ["N", 0.9988, 0.3332, 0.5645], ["Ga", 0.1668, 0.6642, 0.5235], ["Ga", 0.3351, 0.9996, 0.5226], ["Ga", 0.1641, 0.1677, 0.5233], ["Ga", 0.3316, 0.4994, 0.5243], ["Ga", 0.5008, 0.8318, 0.5247], ["Ga", 0.503, 0.3373, 0.5234], ["Ga", 0.6674, 0.668, 0.524], ["Ga", 0.8334, 0.0017, 0.5245], ["Ga", 0.6664, 0.167, 0.5244], ["Ga", 0.8338, 0.4991, 0.5242], ["Ga", 0.9968, 0.8327, 0.5239], ["Ga", 0.9996, 0.3329, 0.5247], ["N", 0.0, 0.5, 0.5107], ["N", 0.1667, 0.8333, 0.5107], ["N", 0.0, 0.0, 0.5107], ["N", 0.1667, 0.3333, 0.5107], ["N", 0.3333, 0.6667, 0.5107], ["N", 0.3333, 0.1667, 0.5107], ["N", 0.5, 0.5, 0.5107], ["N", 0.6667, 0.8333, 0.5107], ["N", 0.5, 0.0, 0.5107], ["N", 0.6667, 0.3333, 0.5107], ["N", 0.8333, 0.6667, 0.5107], ["N", 0.8333, 0.1667, 0.5107], ["Ga", 0.0, 0.5, 0.4705], ["Ga", 0.1667, 0.8333, 0.4705], ["Ga", 0.0, 0.0, 0.4705], ["Ga", 0.1667, 0.3333, 0.4705], ["Ga", 0.3333, 0.6667, 0.4705], ["Ga", 0.3333, 0.1667, 0.4705], ["Ga", 0.5, 0.5, 0.4705], ["Ga", 0.6667, 0.8333, 0.4705], ["Ga", 0.5, 0.0, 0.4705], ["Ga", 0.6667, 0.3333, 0.4705], ["Ga", 0.8333, 0.6667, 0.4705], ["Ga", 0.8333, 0.1667, 0.4705], ["N", 0.1667, 0.6667, 0.4573], ["N", 0.3333, 1.0, 0.4573], ["N", 0.1667, 0.1667, 0.4573], ["N", 0.3333, 0.5, 0.4573], ["N", 0.5, 0.8333, 0.4573], ["N", 0.5, 0.3333, 0.4573], ["N", 0.6667, 0.6667, 0.4573], ["N", 0.8333, 1.0, 0.4573], ["N", 0.6667, 0.1667, 0.4573], ["N", 0.8333, 0.5, 0.4573], ["N", 0.0, 0.8333, 0.4573], ["N", 1.0, 0.3333, 0.4573], ["Ga", 0.1667, 0.6667, 0.417], ["Ga", 0.3333, 1.0, 0.417], ["Ga", 0.1667, 0.1667, 0.417], ["Ga", 0.3333, 0.5, 0.417], ["Ga", 0.5, 0.8333, 0.417], ["Ga", 0.5, 0.3333, 0.417], ["Ga", 0.6667, 0.6667, 0.417], ["Ga", 0.8333, 1.0, 0.417], ["Ga", 0.6667, 0.1667, 0.417], ["Ga", 0.8333, 0.5, 0.417], ["Ga", 0.0, 0.8333, 0.417], ["Ga", 1.0, 0.3333, 0.417], ["N", 0.0, 0.5, 0.4038], ["N", 0.1667, 0.8333, 0.4038], ["N", 0.0, 0.0, 0.4038], ["N", 0.1667, 0.3333, 0.4038], ["N", 0.3333, 0.6667, 0.4038], ["N", 0.3333, 0.1667, 0.4038], ["N", 0.5, 0.5, 0.4038], ["N", 0.6667, 0.8333, 0.4038], ["N", 0.5, 0.0, 0.4038], ["N", 0.6667, 0.3333, 0.4038], ["N", 0.8333, 0.6667, 0.4038], ["N", 0.8333, 0.1667, 0.4038], ["Ga", 0.0, 0.5, 0.3636], ["Ga", 0.1667, 0.8333, 0.3636], ["Ga", 0.0, 0.0, 0.3636], ["Ga", 0.1667, 0.3333, 0.3636], ["Ga", 0.3333, 0.6667, 0.3636], ["Ga", 0.3333, 0.1667, 0.3636], ["Ga", 0.5, 0.5, 0.3636], ["Ga", 0.6667, 0.8333, 0.3636], ["Ga", 0.5, 0.0, 0.3636], ["Ga", 0.6667, 0.3333, 0.3636], ["Ga", 0.8333, 0.6667, 0.3636], ["Ga", 0.8333, 0.1667, 0.3636], ["N", 0.1667, 0.6667, 0.3504], ["N", 0.3333, 1.0, 0.3504], ["N", 0.1667, 0.1667, 0.3504], ["N", 0.3333, 0.5, 0.3504], ["N", 0.5, 0.8333, 0.3504], ["N", 0.5, 0.3333, 0.3504], ["N", 0.6667, 0.6667, 0.3504], ["N", 0.8333, 1.0, 0.3504], ["N", 0.6667, 0.1667, 0.3504], ["N", 0.8333, 0.5, 0.3504], ["N", 0.0, 0.8333, 0.3504], ["N", 1.0, 0.3333, 0.3504], ["H", 0.3333, 1.0, 0.3294], ["H", 0.1667, 0.1667, 0.3294], ["H", 0.3333, 0.5, 0.3294], ["H", 0.5, 0.8333, 0.3294], ["H", 0.6667, 0.6667, 0.3294], ["H", 0.6667, 0.1667, 0.3294], ["H", 0.8333, 0.5, 0.3294], ["H", 0.0, 0.8333, 0.3294], ["H", 1.0, 0.3333, 0.3294], ["Ga", 0.9962, 0.4958, 0.9949], ["Ga", 0.1675, 0.8312, 0.0094], ["Ga", 0.0039, 0.0045, 0.0084], ["Ga", 0.1762, 0.3389, 0.9988], ["Ga", 0.3331, 0.6704, 0.9994], ["Ga", 0.3303, 0.1578, 0.9997], ["Ga", 0.5004, 0.4965, 0.9981], ["Ga", 0.6632, 0.825, 0.997], ["Ga", 0.5115, 0.0031, 0.0017], ["Ga", 0.6644, 0.3307, 0.9987], ["Ga", 0.8322, 0.6648, 0.0007], ["Ga", 0.8361, 0.1658, 0.9973], ["N", 0.1603, 0.6601, 0.0133], ["N", 0.3377, 0.9964, 0.0148], ["N", 0.1707, 0.1702, 0.0143], ["N", 0.3384, 0.5057, 0.0128], ["N", 0.5044, 0.8329, 0.0134], ["N", 0.4953, 0.3269, 0.0127], ["N", 0.6653, 0.6634, 0.0133], ["N", 0.8312, 0.9958, 0.0122], ["N", 0.6761, 0.1716, 0.0136], ["N", 0.8343, 0.498, 0.0124], ["N", 0.0014, 0.8351, 0.0149], ["N", 0.0041, 0.3333, 0.0113], ["Ga", 0.1653, 0.6616, 0.0538], ["Ga", 0.3366, 0.0022, 0.0547], ["Ga", 0.1698, 0.1704, 0.0543], ["Ga", 0.335, 0.501, 0.0526], ["Ga", 0.5008, 0.8328, 0.053], ["Ga", 0.5005, 0.3337, 0.0526], ["Ga", 0.6652, 0.666, 0.0528], ["Ga", 0.8293, 0.9995, 0.0533], ["Ga", 0.6691, 0.1689, 0.0531], ["Ga", 0.8339, 0.4986, 0.0523], ["Ga", 0.9978, 0.8316, 0.0555], ["Ga", 0.0004, 0.3335, 0.0516], ["N", 0.0, 0.5, 0.0666], ["N", 0.1667, 0.8333, 0.0666], ["N", 0.0, 0.0, 0.0666], ["N", 0.1667, 0.3333, 0.0666], ["N", 0.3333, 0.6667, 0.0666], ["N", 0.3333, 0.1667, 0.0666], ["N", 0.5, 0.5, 0.0666], ["N", 0.6667, 0.8333, 0.0666], ["N", 0.5, 0.0, 0.0666], ["N", 0.6667, 0.3333, 0.0666], ["N", 0.8333, 0.6667, 0.0666], ["N", 0.8333, 0.1667, 0.0666], ["Ga", 0.0, 0.5, 0.1069], ["Ga", 0.1667, 0.8333, 0.1069], ["Ga", 0.0, 0.0, 0.1069], ["Ga", 0.1667, 0.3333, 0.1069], ["Ga", 0.3333, 0.6667, 0.1069], ["Ga", 0.3333, 0.1667, 0.1069], ["Ga", 0.5, 0.5, 0.1069], ["Ga", 0.6667, 0.8333, 0.1069], ["Ga", 0.5, 0.0, 0.1069], ["Ga", 0.6667, 0.3333, 0.1069], ["Ga", 0.8333, 0.6667, 0.1069], ["Ga", 0.8333, 0.1667, 0.1069], ["N", 0.1667, 0.6667, 0.1201], ["N", 0.3333, 1.0, 0.1201], ["N", 0.1667, 0.1667, 0.1201], ["N", 0.3333, 0.5, 0.1201], ["N", 0.5, 0.8333, 0.1201], ["N", 0.5, 0.3333, 0.1201], ["N", 0.6667, 0.6667, 0.1201], ["N", 0.8333, 1.0, 0.1201], ["N", 0.6667, 0.1667, 0.1201], ["N", 0.8333, 0.5, 0.1201], ["N", 0.0, 0.8333, 0.1201], ["N", 1.0, 0.3333, 0.1201], ["Ga", 0.1667, 0.6667, 0.1603], ["Ga", 0.3333, 1.0, 0.1603], ["Ga", 0.1667, 0.1667, 0.1603], ["Ga", 0.3333, 0.5, 0.1603], ["Ga", 0.5, 0.8333, 0.1603], ["Ga", 0.5, 0.3333, 0.1603], ["Ga", 0.6667, 0.6667, 0.1603], ["Ga", 0.8333, 1.0, 0.1603], ["Ga", 0.6667, 0.1667, 0.1603], ["Ga", 0.8333, 0.5, 0.1603], ["Ga", 0.0, 0.8333, 0.1603], ["Ga", 1.0, 0.3333, 0.1603], ["N", 0.0, 0.5, 0.1735], ["N", 0.1667, 0.8333, 0.1735], ["N", 0.0, 0.0, 0.1735], ["N", 0.1667, 0.3333, 0.1735], ["N", 0.3333, 0.6667, 0.1735], ["N", 0.3333, 0.1667, 0.1735], ["N", 0.5, 0.5, 0.1735], ["N", 0.6667, 0.8333, 0.1735], ["N", 0.5, 0.0, 0.1735], ["N", 0.6667, 0.3333, 0.1735], ["N", 0.8333, 0.6667, 0.1735], ["N", 0.8333, 0.1667, 0.1735], ["Ga", 0.0, 0.5, 0.2138], ["Ga", 0.1667, 0.8333, 0.2138], ["Ga", 0.0, 0.0, 0.2138], ["Ga", 0.1667, 0.3333, 0.2138], ["Ga", 0.3333, 0.6667, 0.2138], ["Ga", 0.3333, 0.1667, 0.2138], ["Ga", 0.5, 0.5, 0.2138], ["Ga", 0.6667, 0.8333, 0.2138], ["Ga", 0.5, 0.0, 0.2138], ["Ga", 0.6667, 0.3333, 0.2138], ["Ga", 0.8333, 0.6667, 0.2138], ["Ga", 0.8333, 0.1667, 0.2138], ["N", 0.1667, 0.6667, 0.2269], ["N", 0.3333, 1.0, 0.2269], ["N", 0.1667, 0.1667, 0.2269], ["N", 0.3333, 0.5, 0.2269], ["N", 0.5, 0.8333, 0.2269], ["N", 0.5, 0.3333, 0.2269], ["N", 0.6667, 0.6667, 0.2269], ["N", 0.8333, 1.0, 0.2269], ["N", 0.6667, 0.1667, 0.2269], ["N", 0.8333, 0.5, 0.2269], ["N", 0.0, 0.8333, 0.2269], ["N", 1.0, 0.3333, 0.2269], ["H", 0.3333, 1.0, 0.2479], ["H", 0.1667, 0.1667, 0.2479], ["H", 0.3333, 0.5, 0.2479], ["H", 0.5, 0.8333, 0.2479], ["H", 0.6667, 0.6667, 0.2479], ["H", 0.6667, 0.1667, 0.2479], ["H", 0.8333, 0.5, 0.2479], ["H", 0.0, 0.8333, 0.2479], ["H", 1.0, 0.3333, 0.2479], ["La", 0.8828, 0.1298, 0.6504], ["O", 0.8427, 0.1518, 0.9598], ["O", 0.656, 0.336, 0.9614], ["O", 0.3556, 0.6641, 0.6773], ["O", 0.8653, 0.9137, 0.8902], ["O", 0.8575, 0.6964, 0.9646], ["O", 0.6328, 0.3428, 0.6154], ["La", 0.7875, 0.6127, 0.7055], ["La", 0.1772, 0.4854, 0.6472], ["La", 0.351, 0.036, 0.7558], ["La", 0.0811, 0.6695, 0.7533], ["O", 0.9044, 0.2343, 0.8863], ["Lu", 0.8621, 0.4815, 0.6432], ["O", 0.9973, 0.4857, 0.9574], ["O", 0.6752, 0.4058, 0.6713], ["O", 0.5537, 0.5004, 0.7243], ["O", 0.8111, 0.6185, 0.6149], ["Lu", 0.7052, 0.5248, 0.9381], ["O", 0.8775, 0.2692, 0.7673], ["La", 0.3996, 0.5922, 0.7195], ["Lu", 0.7783, 0.6821, 0.804], ["O", 0.481, 0.8688, 0.917], ["O", 0.9231, 0.352, 0.6655], ["O", 0.3124, 0.6609, 0.6158], ["La", 0.9491, 0.3298, 0.7156], ["O", 0.8737, 0.486, 0.7294], ["O", 0.186, 0.505, 0.9037], ["La", 0.7992, 0.0185, 0.8591], ["O", 0.6755, 0.6836, 0.6652], ["O", 0.5753, 0.553, 0.9077], ["O", 0.9386, 0.5834, 0.8637], ["O", 0.0398, 0.1201, 0.8433], ["O", 0.3949, 0.38, 0.6641], ["O", 0.8743, 0.7022, 0.9137], ["O", 0.3599, 0.0786, 0.6656], ["O", 0.2884, 0.0431, 0.8454], ["O", 0.3503, 0.1749, 0.7934], ["La", 0.0377, 0.3109, 0.9341], ["La", 0.4684, 0.2882, 0.7021], ["La", 0.5197, 0.7774, 0.6404], ["O", 0.6462, 0.0042, 0.6651], ["O", 0.1627, 0.4576, 0.737], ["La", 0.4242, 0.3195, 0.8352], ["O", 0.999, 0.3976, 0.8305], ["La", 0.1299, 0.0213, 0.8803], ["O", 0.9659, 0.6695, 0.667], ["O", 0.614, 0.5567, 0.8304], ["O", 0.7603, 0.4012, 0.9072], ["O", 0.6304, 0.2913, 0.8196], ["La", 0.7935, 0.342, 0.8582], ["La", 0.3138, 0.91, 0.9452], ["O", 0.4984, 0.5628, 0.6123], ["La", 0.016, 0.6021, 0.9095], ["La", 0.4531, 0.6565, 0.9319], ["O", 0.2939, 0.8432, 0.7253], ["La", 0.1413, 0.3581, 0.8644], ["O", 0.8777, 0.5781, 0.7861], ["O", 0.6205, 0.0834, 0.8567], ["O", 0.2762, 0.091, 0.9651], ["O", 0.6667, 0.8141, 0.9595], ["La", 0.1757, 0.8665, 0.6881], ["O", 0.3223, 0.7041, 0.9634], ["O", 0.6038, 0.7872, 0.8595], ["La", 0.6632, 0.1778, 0.9306], ["O", 0.2991, 0.4345, 0.8238], ["La", 0.8847, 0.8964, 0.9374], ["O", 0.6878, 0.8104, 0.7962], ["La", 0.0882, 0.6749, 0.8251], ["O", 0.994, 0.8091, 0.723], ["O", 0.7991, 0.1907, 0.6148], ["O", 0.0861, 0.2419, 0.6802], ["Lu", 0.5818, 0.4919, 0.6422], ["O", 0.5644, 0.8073, 0.7353], ["La", 0.4062, 0.9122, 0.8789], ["O", 0.4726, 0.9663, 0.6143], ["O", 0.0204, 0.5118, 0.6153], ["O", 0.0387, 0.9712, 0.6734], ["O", 0.1534, 0.312, 0.6168], ["O", 0.2127, 0.342, 0.9621], ["La", 0.5654, 0.9752, 0.7106], ["O", 0.5671, 0.1795, 0.7274], ["La", 0.7421, 0.6731, 0.8743], ["La", 0.7517, 0.9998, 0.7672], ["O", 0.0429, 0.0141, 0.6149], ["O", 0.8175, 0.0782, 0.719], ["O", 0.2956, 0.2729, 0.8785], ["O", 0.5109, 0.4926, 0.9607], ["O", 0.1735, 0.8652, 0.7852], ["La", 0.8847, 0.8145, 0.6408], ["O", 0.9986, 0.0724, 0.7691], ["O", 0.0996, 0.1135, 0.9223], ["O", 0.1719, 0.597, 0.7885], ["O", 0.4311, 0.1104, 0.9145], ["O", 0.7282, 0.872, 0.6149], ["La", 0.7199, 0.3357, 0.7721], ["O", 0.2557, 0.1021, 0.7198], ["O", 0.5221, 0.0325, 0.9654], ["O", 0.1871, 0.8387, 0.9013], ["La", 0.472, 0.6831, 0.8226], ["La", 0.348, 0.2652, 0.9306], ["La", 0.4676, 0.0439, 0.8185], ["O", 0.9405, 0.8058, 0.8298], ["La", 0.5709, 0.1464, 0.6428], ["O", 0.5722, 0.0547, 0.7771], ["La", 0.0261, 0.0461, 0.72], ["La", 0.21, 0.1722, 0.6495], ["O", 0.3385, 0.7882, 0.8361], ["La", 0.1011, 0.3717, 0.7891], ["La", 0.1053, 0.0198, 0.8064]]}, "definitions": "The barrier for holes is the channel's valence edge less the insulator's, and that for electrons is the insulator's conduction edge less the channel's. By our own rule, the glass's valence edge passes over one filled level for every 20 anions, which in oxides usually puts it 0.2 to 0.7 eV under the highest, and with nitrogen can put it further. Its conduction edge passes over up to as many empty levels that are spread over fewer than ten atoms.", "run_times": ["r²SCAN and HSE06 on the channel's crystal (4 atoms): 11 s on 16 vCPUs (Intel Xeon).", "melt, quench and vibrations of the glass with PET-MAD, 6 runs (95 atoms): 823 to 1,118 s each on 4 vCPUs (AMD EPYC, Intel Xeon).", "r²SCAN relaxation of the glass in the DFT code, 6 runs (95 atoms): 360 to 1,036 s each on 16 vCPUs (Intel Xeon).", "levels of the glass in the DFT code, once with HSE06 and twice with dielectric-dependent PBE0, 6 runs (95 atoms): 427 to 945 s each on 16 vCPUs (Intel Xeon).", "melt and quench of the insulator on the channel with PET-MAD, 10 runs (277 atoms): 819 to 1,405 s each on 16 vCPUs (AMD EPYC, Intel Xeon).", "r²SCAN relaxation of the stack in the DFT code, 10 runs (367 atoms): 796 to 1,752 s each on 16 vCPUs (Intel Xeon)."]}